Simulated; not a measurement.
{"formula": "Ta3N5", "space_group": "Cmcm", "property": "the optical frequencies, with the atoms that move in each", "method": {"name": "lattice dynamics at Γ, starting from the crystal as relaxed in revPBE", "program": "our DFT code", "run_in": "revPBE", "as_run": ["Our DFT code calculated the vibrations at Γ by perturbation theory in revPBE, for the relaxed crystal."], "in_general": "The harmonic frequencies at the zone centre of the primitive cell are calculated in the ground state's own method and magnetic order, for a metal or an insulator. They leave out the longitudinal shift, anharmonicity and the rest of the zone, so they can't show that a crystal is stable. Against 15 or more crystals' measurements, r²SCAN's and HSE06's highest frequency was typically 2 or 3% off, more if soft. Our DFT code gives the force constants, or VASP the forces on displaced atoms, from which our own scripts take them. The scripts impose the crystal's symmetry and the acoustic sum rule, and find the modes."}, "notes": ["Our DFT code calculated the vibrations at Γ by perturbation theory in revPBE, for the relaxed crystal."], "values": {"lowest_optical_vibration_at_Γ_in_cm⁻¹": 81, "highest_vibration_at_Γ_without_the_longitudinal_shift_in_cm⁻¹": 855}, "structure": {"cell": {"a": 3.915, "b": 10.341, "c": 10.38}, "sites": [["Ta", "4c", 0, 0.1977, 0.25], ["Ta", "8f", 0, 0.1333, 0.5593], ["N", "4c", 0, 0.7628, 0.25], ["N", "8f", 0, 0.0469, 0.1191], ["N", "8f", 0, 0.3087, 0.0741]], "relaxed_in": "revPBE", "starting_structure": "a measured one from the Crystallography Open Database"}, "notes_on_the_results": {"notes": ["Optical vibrations at Γ in cm⁻¹, each with the element that has the largest share of its kinetic energy: 81 (93% Ta), 82 (93% Ta), 83 (96% Ta), 89 (99% Ta), 98 (97% Ta), 110 (99% Ta), 115 (99% Ta), 117 (98% Ta), 129 (99% Ta), 146 (94% Ta), 158 (90% Ta), 173 (97% Ta), 184 (93% Ta), 190 (100% N), 222 (97% Ta), 246 (96% N), 247 (84% N), 256 (96% Ta), 277 (95% N), 297 (91% N), 297 (94% N), 302 (95% N), 370 (96% N), 379 (96% N), 429 (95% N), 446 (95% N), 474 (98% N), 487 (98% N), 490 (97% N), 497 (100% N), 507 (98% N), 519 (97% N), 528 (97% N), 552 (99% N), 555 (98% N), 578 (99% N), 580 (100% N), 656 (99% N), 661 (96% N), 664 (99% N), 703 (99% N), 745 (99% N), 811 (99% N), 823 (99% N), 855 (100% N). In a polar crystal these are the transverse frequencies.", "Each element's frequency in cm⁻¹, if one of its atoms moved in every primitive cell, all in step, with the other atoms held, as a root mean square over sites and directions: Ta 162 and N 531. That leaves out the forces between an atom and its own copies, the nearest 3.9 Å away, so an atom that moved alone could be far faster. The root mean square of all the frequencies at Γ, with the three acoustic ones as zero, is 432 cm⁻¹."]}, "run_times": {"this_calculation": ["Our DFT code, revPBE DFPT Γ-point phonons with their ground state (16 atoms, 80 k-points): 3.0 min on 16 vCPUs (AMD EPYC)."]}}